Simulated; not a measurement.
{"title": "HF breaking the Si–Si back bond of (*Si)(*SiH)SiF₂, with H₂O as the proton's relay, on Si(110), with one H on each top Si atom (after 1 HF)", "sort": "cleavage of a back bond", "process": "chemical etching, by neutral molecules or atoms in a vacuum, with no ions, light or solvent", "equation": "(*Si)(*SiH)SiF₂ + HF(g) + H₂O(g) → (*SiH)SiF₃ + *SiH + H₂O(g)", "notation": "A star marks an atom that is bound to the rest of the solid, a dot a dangling bond, and (g) one molecule or atom in the gas.", "surface": "Si(110), with one H on each top Si atom. On the reacting Si atom, F took the place of H. The surface had already been through (*Si)(*SiH)₂SiF + HF(g) → (*Si)(*SiH)SiF₂ + *SiH₂. Each earlier step gave the lowest such product that a search found, whatever its barrier.", "molecules": ["HF, hydrogen fluoride", "H₂O, water"], "series": [{"series": "A molecule breaks one of a surface atom's bonds (the etchant: HF; the surface: Si(110), with one H on each top Si atom; the site: 1; the bond: to *Si (a back bond); the atom's end groups: F₂; the atom's bonds to the solid: 2; the earlier steps: 1 × HF)", "what_changes": "the proton's relay", "here": "H₂O"}, {"series": "A molecule breaks one of a surface atom's bonds (the etchant: HF; the proton's relay: H₂O; the surface: Si(110), with one H on each top Si atom; the site: 1; the atom's end groups: F₂; the atom's bonds to the solid: 2; the earlier steps: 1 × HF; the kind of bond: one to the solid)", "what_changes": "the bond", "here": "to *Si (a back bond)"}, {"series": "A molecule breaks one of a surface atom's bonds (the etchant: HF; the proton's relay: H₂O; the atom's end groups: F₂; the atom's bonds to the solid: 2; the earlier steps: 1 × HF; the kind of bond: one to the solid)", "what_changes": "the surface and its site, and where an atom has unlike bonds the one that breaks", "here": "Si(110), with one H on each top Si atom; site 1; (*Si)(*SiH)SiF₂; bond to *Si (a back bond)"}, {"series": "A molecule breaks one of a surface atom's bonds (the etchant: HF; the proton's relay: H₂O; the surface: Si(110), with one H on each top Si atom; the site: 1; the atom's end groups at first: F; the kind of bond: one to the solid; the earlier steps' gas: HF)", "what_changes": "the number of earlier steps on that atom, and where an atom has unlike bonds the one that breaks", "here": "1, (*Si)(*SiH)SiF₂, bond to *Si (a back bond)"}], "method": {"slab": "The slab was cut from the bulk crystal, with 5 atomic layers and an H-capped back. The lowest layer and its H are held. For this record DFT relaxed all but the 24 held atoms of the slab's 86 (Si₆₀H₂₄F₂), in a periodic cell of 11.53 by 10.87 Å at 90° (1.25 nm²) that is 27.5 Å high. The cell's sides and the held atoms' places were set beforehand, with our DFT code, another plane-wave PAW code.", "dft": "Plane-wave PAW DFT in VASP 6.6.1, with a cutoff of 500 eV, a 2×2 mesh of k-points shifted from Γ by 0.5 and 0.5 of a step, Gaussian smearing of 0.01 eV and a dipole correction. Each gas is one molecule in a box, at the same cutoff. The PAW datasets are VASP's F_GW_new, H_GW, O_GW_new and Si, whose projectors are applied in real space on slabs. Structures were converged on r²SCAN+rVV10's own forces, to 0.03 eV/Å unless a doubt says otherwise, by our optimiser, in which a learned potential only chooses the next point. Each energy is then a single point from a fresh start, with its total moment held at a whole number. Where a closed shell on a slab had orbitals that polarise easily, or a narrow gap, a start with opposed moments was tried too, and a triplet if that won, if the gap was narrow or, in r²SCAN+rVV10, if one atom had filled and empty levels close together. A molecule with a small gap was tried at other total moments. Other methods began from r²SCAN+rVV10's moments, and on a slab kept an open shell's total. The lowest state is given, and that search can miss a lower one. The values in HSE06-D3(BJ), rev-vdW-DF2 and RPBE are such single points on r²SCAN+rVV10's structures, and not those methods' own minima or saddles. RPBE has no dispersion term, so can put a state that dispersion binds, as it does a large adsorbed molecule, far too high. Short launches in RPBE start each run, seed its spins, and print the charges of r²SCAN+rVV10's orbitals, which they then hold still. Their energies and forces, of which VASP can warn, aren't used. HSE06's exact exchange is on VASP's coarser grid (PRECFOCK = Fast), which by an estimate puts about 1% of such cases off by 0.02 to 0.05 eV, or over 10% of a small value.", "search": "Paths were searched with the potential PET-MAD (PET-MAD-S 1.6, learned from r²SCAN without spin), with D3(BJ) added. From 1 choice of reacting atoms it relaxed 173 poses with the bonds half made, tried to climb from 3 of them to saddles, and drove the bonds from 42 other starts, and found 6 paths, repeats included. 6 of the lowest paths were then tried in DFT. The record gives one that runs downhill from the gas if there is one, and otherwise the lowest, preferring those without side reactions. Each saddle has a negative curvature in DFT, and was followed down on both sides. A lower path, or another reaction altogether, may exist. Any barrier between the gas and the path's start wasn't searched for in DFT. Beside those counts, a second search from 21 new starts, with another learned potential, offered DFT two further paths. The path that is given came from it. The lowest product was also sought by a second search, from new starts.", "clusters": "A value “on a cluster” is the slab's in HSE06-D3(BJ), plus the named method's less HSE06-D3(BJ)'s on H19F3OSi7, which is cut from each structure around the reacting atoms, with H on its 13 cut bonds. A gas is its own cluster. Those runs are PySCF's, all-electron and scalar-relativistic (X2C), with density fitting and no counterpoise correction. The functionals are in x2c-TZVPPall with added diffuse functions, and the VV10 and rVV10 terms are evaluated on densities that were converged without them. Whatever the cluster leaves out, such as most of a molecule's binding by dispersion, stays the hybrid's. As a test of the cut, the change from r²SCAN+rVV10 to HSE06-D3(BJ) in the barrier differs by 0.06 eV between cluster and slab, or 8% of that value. In six steps of deposition, ωB97M-V's values on a cluster lay a mean 0.07 eV (6%) from its values on the whole slab in our DFT code, mostly binding more, and 0.19 eV (25%) for one adsorption.", "zero_point_terms": "They are harmonic, from the vibrations of 14 atoms at and around the reacting bonds, with all the others held. DFT's are from central differences of 0.03 Å, which soften the turning of an X–H, so that a free H₂'s or HF's reads up to about 200i cm⁻¹. "}, "known_errors": ["Where 17 saddles from the same search were set against experiments, mostly for small molecules on silicon and metals, r²SCAN+rVV10's energy from the gas was off by 0.38 eV on average (70% of their mean size), and too low in 16. Against seven measured activation energies of eliminations from silanes, halodisilanes and germanes in the gas, r²SCAN+rVV10 with zero-point terms was off by 0.18 eV on average (8%), and missed our mark on the changes between like reactions (0.28 eV off, or about 100% of their mean size). On those molecules ωB97M-V (7%) and CCSD(T) (5%) met our marks. The highest step of one atom's removal didn't predict the measured activation energies of eight whole etches of Si and SiO₂, and missed our mark. Three of those, all by halogens or their atoms, had a stage for which no path to a stable product was found, and the other five were off by 0.8 eV on average (about 80%). These checks, and any counts of repeated searches, are from calculations in our DFT code, another code. The quickest 26 of 28 steps that were searched afresh in both codes had the same sort of outcome, though in one a search found only a part of the path. Their r²SCAN+rVV10 barriers and other energies differed by a mean 0.018 eV (under 2%), and by at most 0.05 eV but for two reaction energies (0.13 and 0.28 eV), whose searches probably found different products. The other 2 weren't compared.", "In a random 44 steps with a whole barrier, a harder search from another seed moved that by a mean 0.04 eV (3%), and lowered no highest saddle by over 0.05 eV, but in two it found only a barrier 0.3 or 0.5 eV (5 or 48%) higher. Of eight with a partial or stray path, it lowered one by 1.05 eV (75% of those barriers' mean). Of 11 with no barrier, it gave a saddle in one. ", "Energies are electronic ones, extrapolated to no smearing, with no zero-point, thermal or entropy terms and no spin–orbit coupling. They hold for this slab and coverage, and the slab's size wasn't varied for this case.", "A surface that earlier steps prepared may not be in its lowest form. ", "An earlier step can leave the site far uphill, by up to 4 eV on diamond and SiC and about 1 eV on H-ended (110) faces of Si and Ge. The next step can relieve that strain, which may then be half or more of its reaction energy."], "reacting_bonds": {"mechanism_searched": "The reacting Si atom gains F, and the Si atom from which it parts gains H. The proton goes by way of H₂O, which takes it and gives up one of its own.", "site_and_mechanism": "by a relay", "bonds_to_form": ["Si49–F87", "O89–H88", "Si46–H90"], "bonds_to_break": ["F87–H88", "O89–H90", "Si49–Si46"]}, "outcome": "Three saddles were found on the path.", "values": [{"quantity": "barrier", "definition": "The energy of saddle 2 less that of the adsorbed complex. It's the path's largest rise from a minimum to a later saddle. The path itself starts 0.06 eV above the latter, and no barrier between those two was calculated. Each method takes its own largest such value, among the sound states that it calculated, so in RPBE it's from the adsorbed complex to saddle 1.", "eV": {"r²SCAN+rVV10": 0.76, "HSE06-D3(BJ)": 0.87, "rev-vdW-DF2": 0.78, "RPBE": 1.09, "ωB97M-V on a cluster": 0.77}, "agreement": "The slab's 3 methods with dispersion span 0.11 eV, or 14% of r²SCAN+rVV10's value.", "zero_point_term_to_add_eV": {"r²SCAN+rVV10": 0.02}}, {"quantity": "saddle's energy from the gas", "definition": "The energy of saddle 2 less that of the reactants apart. It's negative where the saddle lies below the gas's level. Each method takes its own largest such value, among the sound states that it calculated, so in RPBE it's from the reactants apart to saddle 1.", "eV": {"r²SCAN+rVV10": -0.15, "HSE06-D3(BJ)": 0.06, "rev-vdW-DF2": -0.05, "RPBE": 0.7, "ωB97M-V on a cluster": 0.01}, "agreement": "The slab's 3 methods with dispersion disagree on the sign, and span 0.21 eV, or 140% of r²SCAN+rVV10's value. RPBE, without dispersion, has the opposite sign to r²SCAN+rVV10.", "zero_point_term_to_add_eV": {"r²SCAN+rVV10": 0.18}}, {"quantity": "reverse barrier", "definition": "The energy of saddle 2 less that of the path's end. It's the largest such rise on the way back from the path's end. Each method takes its own largest such value, among the sound states that it calculated, so in RPBE it's from the path's end to saddle 1.", "eV": {"r²SCAN+rVV10": 1.88, "HSE06-D3(BJ)": 1.81, "rev-vdW-DF2": 1.77, "RPBE": 2.15, "ωB97M-V on a cluster": 2.05}, "agreement": "The slab's 3 methods with dispersion span 0.11 eV, or 6% of r²SCAN+rVV10's value.", "zero_point_term_to_add_eV": {"r²SCAN+rVV10": 0.08}}, {"quantity": "largest rise", "definition": "Each method's own largest rise from one state to a later one, between the reactants and the products, among the states that it calculated. In r²SCAN+rVV10 it's from the adsorbed complex to saddle 2.", "eV": {"r²SCAN+rVV10": 0.76, "HSE06-D3(BJ)": 0.87, "rev-vdW-DF2": 0.78, "RPBE": 1.09, "ωB97M-V on a cluster": 0.77}, "agreement": "The slab's 3 methods with dispersion span 0.11 eV, or 14% of r²SCAN+rVV10's value.", "zero_point_term_to_add_eV": {"r²SCAN+rVV10": 0.02}}, {"quantity": "adsorption energy", "definition": "The energy of the adsorbed complex less that of the reactants apart. It's negative where the gas binds, before it reacts. Only places near the reacting sites were searched.", "eV": {"r²SCAN+rVV10": -0.9, "HSE06-D3(BJ)": -0.81, "rev-vdW-DF2": -0.84, "RPBE": -0.39, "ωB97M-V on a cluster": -0.76}, "agreement": "The slab's 3 methods with dispersion agree on the sign, and span 0.09 eV, or 10% of r²SCAN+rVV10's value. RPBE, without dispersion, has the same sign as r²SCAN+rVV10.", "zero_point_term_to_add_eV": {"r²SCAN+rVV10": 0.16}}, {"quantity": "reaction energy", "definition": "The energy of the products apart less that of the reactants apart. It's negative where the step releases energy. The surface after was relaxed from this path's end, and may not be in its lowest form.", "eV": {"r²SCAN+rVV10": -1.98, "HSE06-D3(BJ)": -1.75, "rev-vdW-DF2": -1.81, "RPBE": -1.86, "ωB97M-V on a cluster": -2.02}, "agreement": "The slab's 3 methods with dispersion agree on the sign, and span 0.23 eV, or 12% of r²SCAN+rVV10's value. RPBE, without dispersion, has the same sign as r²SCAN+rVV10.", "zero_point_term_to_add_eV": {"r²SCAN+rVV10": 0.04}}, {"quantity": "reaction energy before anything leaves", "definition": "The energy of the path's end less that of the reactants apart.", "eV": {"r²SCAN+rVV10": -2.03, "HSE06-D3(BJ)": -1.74, "rev-vdW-DF2": -1.82, "RPBE": -1.45, "ωB97M-V on a cluster": -2.04}, "agreement": "The slab's 3 methods with dispersion agree on the sign, and span 0.29 eV, or 14% of r²SCAN+rVV10's value. RPBE, without dispersion, has the same sign as r²SCAN+rVV10.", "zero_point_term_to_add_eV": {"r²SCAN+rVV10": 0.11}}, {"quantity": "desorption energy of what leaves", "definition": "The energy of the products apart less that of the path's end. It includes the surface's relaxation afterwards, and no barrier to it was searched for.", "eV": {"r²SCAN+rVV10": 0.04, "HSE06-D3(BJ)": -0.01, "rev-vdW-DF2": 0.01, "RPBE": -0.41, "ωB97M-V on a cluster": 0.01}, "agreement": "The slab's 3 methods with dispersion lie on both sides of zero, and span 0.05 eV. RPBE, without dispersion, has the opposite sign to r²SCAN+rVV10.", "zero_point_term_to_add_eV": {"r²SCAN+rVV10": -0.07}}], "rate_constants": {"about": "log₁₀ of rates in s⁻¹ over one saddle at one site, by harmonic transition-state theory. Each takes its method's energies, and r²SCAN+rVV10's quantum vibrations of the atoms that the zero-point terms cover, with those under 50 cm⁻¹ raised to that. The spread is that of the methods with dispersion. It isn't the whole error, since tunnelling, other paths, anharmonic motion and the other atoms' entropy are left out. None is given where a barrier is too low for the theory, or from a molecule that the method binds by under 3kT. They haven't been checked against measurements, and aren't rates of growth or etching.", "tables": [{"of": "From the adsorbed complex over saddle 2. The molecule can desorb instead, so this doesn't rank gases by how readily they react. In RPBE another of the path's rises is larger, so there the step can be slower than this.", "rates": [{"celsius": 25, "log10_per_second": {"r²SCAN+rVV10": -2.3, "HSE06-D3(BJ)": -4.2, "rev-vdW-DF2": -2.7, "RPBE": -6.1, "ωB97M-V on a cluster": -2.4}, "spread_in_decades": 1.9}, {"celsius": 250, "log10_per_second": {"r²SCAN+rVV10": 3.0, "HSE06-D3(BJ)": 2.0, "rev-vdW-DF2": 2.8, "RPBE": 0.9, "ωB97M-V on a cluster": 3.0}, "spread_in_decades": 1.0}, {"celsius": 600, "log10_per_second": {"r²SCAN+rVV10": 5.8, "HSE06-D3(BJ)": 5.1, "rev-vdW-DF2": 5.6, "RPBE": 4.5, "ωB97M-V on a cluster": 5.7}, "spread_in_decades": 0.7}]}]}, "notes": ["A separate search over sites and conformers found no product of this equation alone that lies more than 0.05 eV below this path's."], "states": {"about": "All of these are r²SCAN+rVV10's, unless a key names another method. An atom's number is its place in the cell, and a bonded neighbour is any atom within about 1.3 times the sum of the covalent radii, which at a saddle can be a mere contact. Energies count from the surface before the step, with any arriving gas far away. An imaginary wavenumber is from DFT's curvature along a direction that the optimiser's model gave, so its size is roughly a lower limit. Stiff vibrations are the harmonic ones above 1300 cm⁻¹, of the atoms around the reacting bonds alone. A slab's gap and edges are those of the whole thin slab at its k-points, surface states and underside included, so they aren't the material's own. Those points omit Γ, so they can overstate even the slab's gap, and serve only to compare states. Where a molecule has no bound empty level, its LUMO is a state of its box. The dipole is the whole cell's, and is positive where its positive end is on top. Bader's charges are left out where their basins were doubtful, and on a slab with covalent bonds between like atoms, where their signs can mislead. Hirshfeld's are on another scale, and are usually several times smaller. ", "in_order": [{"state": "the surface before the step", "is": "a minimum", "lengths_Å": {"Si49–Si46": 2.38}, "stiff_vibrations_per_cm": [2154], "bonded_neighbours_Å": {"Si46": "Si37 2.35, Si39 2.36, Si49 2.38, Si28 2.38", "Si49": "F85 1.62, F84 1.62, Si58 2.35, Si46 2.38"}, "hirshfeld_charges_e": {"Si46": 0.0, "Si49": 0.3}, "gap_eV": {"r²SCAN+rVV10": 2.05, "HSE06-D3(BJ)": 2.49}, "band_edges_from_the_vacuum_eV": {"r²SCAN+rVV10": {"highest_filled": -5.5, "lowest_empty": -3.45}, "HSE06-D3(BJ)": {"highest_filled": -5.75, "lowest_empty": -3.26}}, "dipole_e_Å": -0.14}, {"state": "the first arriving gas", "is": "a molecule of HF", "lengths_Å": {"F87–H88": 0.92}, "stiff_vibrations_per_cm": [4055], "bonded_neighbours_Å": {"F87": "H88 0.92", "H88": "F87 0.92"}, "hirshfeld_charges_e": {"F87": -0.22, "H88": 0.22}, "homo_lumo_gap_eV": {"r²SCAN+rVV10": 9.72, "HSE06-D3(BJ)": 10.73}}, {"state": "the second arriving gas", "is": "a molecule of H₂O", "lengths_Å": {"O89–H90": 0.96}, "stiff_vibrations_per_cm": [1629, 3778, 3882], "bonded_neighbours_Å": {"O89": "H90 0.96, H91 0.96", "H90": "O89 0.96"}, "hirshfeld_charges_e": {"O89": -0.31, "H90": 0.15}, "homo_lumo_gap_eV": {"r²SCAN+rVV10": 7.19, "HSE06-D3(BJ)": 7.95}}, {"state": "the adsorbed complex", "is": "a minimum off the path, the lowest that was found with the gas whole, which may lie at another site", "energy_eV": -0.9, "lengths_Å": {"O89–H88": 1.55, "F87–H88": 0.96, "O89–H90": 0.97, "H90–F84": 1.89, "F87–Si50": 3.08}, "stiff_vibrations_per_cm": [1649, 2158, 3146, 3681, 3813], "bonded_neighbours_Å": {"Si50": "H73 1.49, Si57 2.34, Si45 2.34, Si55 2.34", "F84": "Si49 1.64", "F87": "H88 0.96", "H88": "F87 0.96", "O89": "H91 0.96, H90 0.97", "H90": "O89 0.97"}, "hirshfeld_charges_e": {"Si50": 0.07, "F84": -0.15, "F87": -0.24, "H88": 0.11, "O89": -0.22, "H90": 0.13}, "gap_eV": {"r²SCAN+rVV10": 2.05, "HSE06-D3(BJ)": 2.49}, "dipole_e_Å": -0.33}, {"state": "the path's start", "is": "a minimum", "energy_eV": -0.84, "lengths_Å": {"Si49–F87": 3.15, "O89–H88": 1.58, "Si46–H90": 5.1, "F87–H88": 0.96, "O89–H90": 0.97, "Si49–Si46": 2.38}}, {"state": "saddle 1", "is": "a saddle", "energy_eV": -0.29, "lengths_Å": {"Si49–F87": 1.67, "O89–H88": 0.99, "Si46–H90": 4.5, "F87–H88": 2.43, "O89–H90": 0.99, "Si49–Si46": 2.54}, "angles_deg": {"H88–F87–Si49": 82, "Si46–Si49–F87": 170, "F87–H88–O89": 120, "H90–O89–H88": 101, "O89–H90–Si46": 94, "Si49–Si46–H90": 53}, "imaginary_wavenumber_per_cm": 266, "stiff_vibrations_per_cm": [1354, 1626, 1703, 2130, 2450, 3297, 3374], "bonded_neighbours_Å": {"Si46": "Si39 2.36, Si37 2.37, Si28 2.38, Si49 2.54", "Si49": "F87 1.67, F85 1.71, F84 1.72, H86 1.75, Si58 2.39, Si46 2.54", "F87": "Si49 1.67", "H88": "O89 0.99", "O89": "H90 0.99, H88 0.99, H91 1.05", "H90": "O89 0.99"}, "hirshfeld_charges_e": {"Si46": -0.02, "Si49": 0.27, "F87": -0.24, "H88": 0.19, "O89": -0.07, "H90": 0.18}, "gap_eV": {"r²SCAN+rVV10": 1.98, "HSE06-D3(BJ)": 2.42}, "dipole_e_Å": 0.25}, {"state": "intermediate 1", "is": "a minimum", "energy_eV": -0.36, "lengths_Å": {"Si49–F87": 1.65, "O89–H88": 1.14, "Si46–H90": 4.81, "F87–H88": 2.59, "O89–H90": 0.97, "Si49–Si46": 2.53}, "other_bonds_since_the_reactants": "F85–H88 formed"}, {"state": "saddle 2", "is": "a saddle", "energy_eV": -0.15, "lengths_Å": {"Si49–F87": 1.6, "O89–H88": 1.01, "Si46–H90": 4.3, "F87–H88": 3.27, "O89–H90": 1.01, "Si49–Si46": 3.32}, "angles_deg": {"H88–F87–Si49": 51, "Si46–Si49–F87": 157, "F87–H88–O89": 155, "H90–O89–H88": 102, "O89–H90–Si46": 93, "Si49–Si46–H90": 61}, "stiff_vibrations_per_cm": [1603, 1664, 2107, 2871, 2913, 3108], "bonded_neighbours_Å": {"Si46": "Si39 2.36, Si37 2.38, Si28 2.38", "Si49": "F87 1.60, F84 1.63, F85 1.67, H86 1.88, Si58 2.35", "F87": "Si49 1.60", "H88": "O89 1.01", "O89": "H91 1.01, H88 1.01, H90 1.01", "H90": "O89 1.01"}, "hirshfeld_charges_e": {"Si46": -0.09, "Si49": 0.39, "F87": -0.21, "H88": 0.15, "O89": -0.07, "H90": 0.15}, "gap_eV": {"r²SCAN+rVV10": 1.82, "HSE06-D3(BJ)": 2.23}, "dipole_e_Å": 0.18}, {"state": "intermediate 2", "is": "a minimum", "energy_eV": -0.34, "lengths_Å": {"Si49–F87": 1.58, "O89–H88": 1.0, "Si46–H90": 3.86, "F87–H88": 4.04, "O89–H90": 1.02, "Si49–Si46": 4.52}}, {"state": "saddle 3", "is": "a saddle", "energy_eV": -0.25, "lengths_Å": {"Si49–F87": 1.58, "O89–H88": 1.0, "Si46–H90": 2.96, "F87–H88": 3.88, "O89–H90": 0.99, "Si49–Si46": 4.91}, "angles_deg": {"H88–F87–Si49": 43, "Si46–Si49–F87": 115, "F87–H88–O89": 165, "H90–O89–H88": 109, "O89–H90–Si46": 122, "Si49–Si46–H90": 60}, "imaginary_wavenumber_per_cm": 335, "stiff_vibrations_per_cm": [1626, 1640, 2119, 2633, 3106, 3309], "bonded_neighbours_Å": {"Si46": "Si39 2.36, Si37 2.37, Si28 2.37", "Si49": "F87 1.58, F84 1.59, F85 1.63, Si58 2.31", "F87": "Si49 1.58", "H88": "O89 1.00", "O89": "H90 0.99, H88 1.00, H91 1.03", "H90": "O89 0.99"}, "hirshfeld_charges_e": {"Si46": -0.13, "Si49": 0.48, "F87": -0.17, "H88": 0.16, "O89": -0.07, "H90": 0.17}, "gap_eV": {"r²SCAN+rVV10": 1.78, "HSE06-D3(BJ)": 2.19}, "dipole_e_Å": 0.22}, {"state": "the path's end", "is": "a minimum", "energy_eV": -2.03, "lengths_Å": {"Si49–F87": 1.58, "O89–H88": 0.97, "Si46–H90": 1.49, "F87–H88": 3.88, "O89–H90": 2.53, "Si49–Si46": 5.32}, "stiff_vibrations_per_cm": [1632, 2151, 2194, 3728, 3824], "bonded_neighbours_Å": {"Si46": "H90 1.49, Si39 2.34, Si28 2.34, Si37 2.35", "Si49": "F87 1.58, F84 1.58, F85 1.60, Si58 2.32", "F87": "Si49 1.58", "H88": "O89 0.97", "O89": "H91 0.96, H88 0.97", "H90": "Si46 1.49"}, "hirshfeld_charges_e": {"Si46": 0.06, "Si49": 0.49, "F87": -0.17, "H88": 0.11, "O89": -0.26, "H90": -0.07}, "gap_eV": {"r²SCAN+rVV10": 2.12, "HSE06-D3(BJ)": 2.56}, "dipole_e_Å": -0.12}, {"state": "the surface after the step", "is": "a minimum", "lengths_Å": {"Si49–F87": 1.58, "Si46–H90": 1.49, "Si49–Si46": 4.69}, "stiff_vibrations_per_cm": [2145, 2195], "bonded_neighbours_Å": {"Si46": "H90 1.49, Si39 2.34, Si28 2.34, Si37 2.35", "Si49": "F87 1.58, F85 1.59, F84 1.59, Si58 2.32", "F87": "Si49 1.58", "H90": "Si46 1.49"}, "hirshfeld_charges_e": {"Si46": 0.06, "Si49": 0.48, "F87": -0.18, "H90": -0.07}, "gap_eV": {"r²SCAN+rVV10": 2.12, "HSE06-D3(BJ)": 2.55}, "band_edges_from_the_vacuum_eV": {"r²SCAN+rVV10": {"highest_filled": -5.77, "lowest_empty": -3.66}, "HSE06-D3(BJ)": {"highest_filled": -6.03, "lowest_empty": -3.48}}, "dipole_e_Å": -0.31}, {"state": "the leaving gas", "is": "a molecule of H₂O", "lengths_Å": {"O89–H88": 0.96}, "stiff_vibrations_per_cm": [1637, 3782, 3885], "bonded_neighbours_Å": {"H88": "O89 0.96", "O89": "H88 0.96, H91 0.96"}, "hirshfeld_charges_e": {"H88": 0.15, "O89": -0.31}, "homo_lumo_gap_eV": {"r²SCAN+rVV10": 7.2, "HSE06-D3(BJ)": 7.96}}]}, "structures": {"about": "Positions in Å of the reacting groups and the atoms that hold them, with the vacuum along +z. The minima and saddles are r²SCAN+rVV10's. The slab is periodic in its plane, so two bonded atoms may be printed a cell apart.", "the path's start": "Si28 5.77 4.06 11.10; Si37 3.87 1.35 12.98; Si39 7.73 1.31 13.02; Si46 5.81 2.67 13.03; Si49 6.20 3.73 15.13; Si58 7.76 5.48 14.96; F84 7.14 2.61 15.85; F85 5.01 3.62 16.24; H86 5.04 5.03 14.43; F87 7.33 4.62 17.93; H88 6.96 3.79 18.26; O89 6.26 2.40 18.56; H90 5.42 2.56 18.12; H91 6.73 1.83 17.94", "saddle 1": "Si28 5.78 4.05 11.12; Si37 3.92 1.40 13.01; Si39 7.68 1.36 13.02; Si46 5.82 2.81 13.15; Si49 6.01 3.90 15.44; Si58 7.75 5.46 14.92; F84 7.01 2.66 16.09; F85 4.59 3.01 15.80; H86 5.00 5.18 14.80; F87 5.83 4.59 16.95; H88 4.89 2.41 17.47; O89 5.49 1.64 17.68; H90 5.06 0.91 17.17; H91 6.31 1.94 17.08", "saddle 2": "Si28 5.77 4.02 11.14; Si37 3.96 1.44 12.95; Si39 7.63 1.42 12.94; Si46 5.82 2.90 13.25; Si49 6.28 4.35 16.20; Si58 7.89 5.54 14.97; F84 7.26 3.24 16.88; F85 4.96 3.35 16.39; H86 5.04 5.29 15.12; F87 5.96 5.33 17.43; H88 5.48 2.10 17.16; O89 5.66 1.13 17.35; H90 4.93 0.68 16.82; H91 6.53 0.93 16.87", "saddle 3": "Si28 5.76 4.02 11.14; Si37 3.94 1.42 12.89; Si39 7.60 1.43 12.89; Si46 5.77 2.88 13.22; Si49 7.03 5.69 17.04; Si58 8.12 5.79 15.01; F84 8.18 5.78 18.13; F85 6.30 4.30 17.49; H86 5.02 5.09 15.37; F87 5.96 6.78 17.45; H88 6.06 2.93 16.91; O89 5.84 1.98 16.69; H90 5.16 1.97 15.97; H91 6.67 1.50 16.33", "the path's end": "Si28 5.76 4.06 11.02; Si37 3.85 1.35 12.99; Si39 7.70 1.35 12.95; Si46 5.78 2.69 12.92; Si49 7.11 5.69 17.12; Si58 8.15 5.81 15.05; F84 8.25 6.03 18.16; F85 6.62 4.23 17.56; H86 5.04 5.05 15.35; F87 5.91 6.65 17.47; H88 5.97 2.89 16.52; O89 5.39 2.22 16.13; H90 5.86 3.62 14.08; H91 4.96 1.82 16.89"}, "run_times": ["search for the lowest product with the learned potential PET-MAD and D3(BJ), 3 runs (86 to 91 atoms): 213 to 279 s each on 16 vCPUs (AMD EPYC, Intel Xeon).", "relaxations with the learned potential PET-MAD and D3(BJ) (86 atoms): 125 s on 8 vCPUs (AMD EPYC).", "search for the step's paths with the learned potential PET-MAD and D3(BJ) (91 atoms): 6,699 s on 16 vCPUs (AMD EPYC).", "starts for a second search with the learned potential PET-MAD and D3(BJ) (91 atoms): 219 s on 8 vCPUs (AMD EPYC).", "searches for saddles and their ends with a learned potential, and not DFT (91 atoms): 137 s on one shared H100.", "single points on a second search's paths with the learned potential PET-MAD and D3(BJ) (91 atoms): 139 s on 4 vCPUs (AMD EPYC).", "first guesses at the step's saddles with the learned potential PET-MAD and D3(BJ) (88 atoms): 182 s on 16 vCPUs (Intel Xeon).", "relaxations with a learned potential, and not DFT (88 atoms): 58 s on one shared H100.", "checks of the proposed structures with the learned potential PET-MAD and D3(BJ) (88 atoms): 15 s on 8 vCPUs (AMD EPYC).", "single points of a molecule or a capped cluster in HSE06-D3(BJ), ωB97M-V, r²SCAN+rVV10, in a triple-zeta basis, in PySCF, 4 runs (2 to 25 atoms): 10 to 261 s each on 8 vCPUs (AMD EPYC, Intel Xeon).", "single points of a molecule or a capped cluster in HSE06-D3(BJ), ωB97M-V, r²SCAN+rVV10, in a triple-zeta basis, in PySCF, 6 runs (27 to 30 atoms): 213 to 291 s each on 16 vCPUs (AMD EPYC, Intel Xeon)."]}